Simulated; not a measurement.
{"formula": "BaZn2Si2O7", "space_group": "Cmcm", "property": "point defect", "of": {"defect": "N on O's site", "site": ["O", "8g", 0.1929, 0.9663, 0.25]}, "method": {"name": "r²SCAN supercell at one k-point, searched from several starting structures in PBEsol, corrected for its size, and set against HSE06's band edges", "program": "VASP 6.6.1, with our DFT code for the band edges and the permittivity, and pydefect 0.10.1 for the correction", "known_error": "Twenty-four acceptors' levels were 0.26 eV from measured ones on average, and mostly too deep; formation energies were 0.5 eV off for Schottky and Frenkel pairs, nearly all in halides, and a like calculation of neutral oxygen vacancies was 0.8 eV off."}, "notes": ["The remaining notes are on the crystal's structure and ground state.", "The gap in r²SCAN is typically 20 to 30% too narrow, by our tests."], "structure": {"cell": {"a": 12.96, "b": 7.838, "c": 6.625}, "sites": [["Ba", "4c", 0, 0.2335, 0.25], ["Zn", "8e", 0.2747, 0, 0], ["Si", "8g", 0.1187, 0.7962, 0.25], ["O", "4c", 0, 0.881, 0.25], ["O", "8g", 0.1929, 0.9663, 0.25], ["O", "16h", 0.1317, 0.3104, 0.5445]], "relaxed_in": "r²SCAN", "starting_structure": "a calculated one from the Materials Project"}, "values": {"host_band_gap_eV": 5.27, "stable_charges": [1, 0, -1], "transition_levels": [{"charges": "+1/0", "above_valence_band_eV": 0.85, "below_conduction_band_eV": 4.42}, {"charges": "0/-1", "above_valence_band_eV": 2.44, "below_conduction_band_eV": 2.83}], "formation_energy_with_fermi_level_at_valence_band_top_eV": {"+1": 1.54, "0": 2.4, "-1": 4.83}, "formation_energy_with_fermi_level_in_mid_gap_eV": 2.2, "growth_for_these_energies": {"favours_the_defect": "most", "chemical_potentials_from_elements_at_0_K_eV": {"N": -1.03, "O": -3.39}, "in_equilibrium_with": ["N₂ gas at 1000 K and 1 bar", "elemental Zn", "solid BaZnSi₃O₈ (structure by analogy)", "solid Ba₂ZnSi₂O₇ from the Materials Project"]}, "unpaired_electrons": {"+1": 2, "0": 1, "-1": 0}, "capture_of_a_carrier": {"charge_before": 0, "captures": "electron", "zero_phonon_line_eV": 2.83, "relaxation_energy_eV": 1.3, "mean_phonon_energy_meV": 68, "huang_rhys_factor": 19.1, "classical_barrier_to_nonradiative_capture_eV": 0.45, "emission_peak_if_radiative_eV": 1.53, "emission_width_at_300_K_eV": 0.75}}, "ground_state": {"method": "r²SCAN", "program": "our DFT code", "energy_above_hull_meV_per_atom": 0, "magnetic_order": "none"}, "notes_on_the_results": {"notes": ["Charges from +1 to −1 were calculated, in a supercell of 72 atoms whose images lie 10.1 Å apart. There, at one mean-value k-point, away from Γ, VASP relaxed ten defect structures with PBEsol, and then, with r²SCAN, the best at each charge that the defect held. A relaxation stops, often at its first step in the second functional, once it is predicted to gain under 4 meV more in the first or 8 meV in the second, and that gain is counted. One that runs out of steps may have up to 50 meV left. The size correction (after Kumagai and Oba) uses a static permittivity of 8.1 to 10.4 by axis. Of three sites it is on the one that is lowest at a charge of −1, by 0.05 and 0.60 eV in PBEsol. Its other charges were started only there, and on another site its levels may differ.", "Aligned by the mean electrostatic potential, HSE06's valence-band top lies 0.90 eV below r²SCAN's, and its conduction-band bottom 0.37 eV above r²SCAN's, whose gap is 4.00 eV with the supercell's settings. Unless it is said below, a deep level stays put while those edges move, so its depth changes by that edge's shift.", "At a charge of −1, it has 1 Si at 1.67 Å and 2 Zn at 1.91 Å, where O had 1 Si at 1.64 Å and 2 Zn at 1.98 Å. At a charge of 0, with one unpaired electron and 79% of the atoms' spin on one N, it has 1 Si at 1.74 Å and 2 Zn at 1.94 Å, where O had 1 Si at 1.64 Å and 2 Zn at 1.98 Å. At a charge of +1, with two unpaired electrons and 51% of the atoms' spin on one N, it has 1 Si at 1.76 Å and 2 Zn at 1.98 Å, where O had 1 Si at 1.64 Å and 2 Zn at 1.98 Å.", "At a charge of 0 the defect can capture an electron from the conduction-band bottom, which frees 2.83 eV. The atoms then move, by 4.4 amu^½ Å in mass-weighted distance, and give 1.30 eV to phonons, so the emission peaks at 1.53 eV. Of that relaxation, 0.45 eV is the correction for the cell's size, mostly for the ions' polarisation beyond it. The motion and its forces are only those within the cell. By the forces that set off that motion, the phonons' mean energy is 68 meV, and so the Huang–Rhys factor is 19. That makes the band 0.70 eV wide at half its height in the cold, and 0.75 eV at 300 K. The two states' parabolas cross 0.45 eV up, which is the classical barrier to capture without light. Any error in HSE06's gap passes into these energies. Stiff modes rule the phonons' mean energy, so the Huang–Rhys factor is a lower bound. In our tests in GaN, this method's emission peaks were 0.15 to 0.9 eV too low.", "N₂ and O₂ are taken as no richer than at 1000 K and 1 bar, and all else is at 0 K. With the Fermi level less than 0.44 eV below the conduction-band bottom its energy is below zero, so it would form until it had pushed the Fermi level back.", "The level (+1/0) lies inside r²SCAN's own valence band, and would leave the gap if it moved with that edge to HSE06's. Each charge's spin was chosen in PBEsol, at a k-point that splits degenerate levels, so a higher one may be the true one. Only the nearest neighbours are listed, so longer bonds may be left out. HSE06 often makes so wide a gap too narrow, by a few tenths of an eV or, in the widest, by over 2 eV, so levels may lie further from one edge or both than is given, and one just inside the true gap may be missed. The edges' error also passes into the formation energies of charged states, and of those with a shallow or localised carrier.", "The remaining notes are on the crystal's structure and ground state.", "The crystal's relaxation began in space group Cmc2_1 with 24 atoms in the primitive cell, and ended within 0.03 Å of the higher symmetry of space group Cmcm."]}, "run_times": {"this_property": ["Our DFT code, r²SCAN single point (24 atoms, 36 k-points): 12 s on 4 vCPUs (AMD EPYC).", "Our DFT code, HSE06 single point with band energies (24 atoms, 3×3×3 k-mesh, bands at 1 k-point): 62 s on 16 vCPUs (AMD EPYC).", "Our DFT code, r²SCAN single point with band energies (24 atoms, 64 k-points, bands at 4 k-points): 19 s on 4 vCPUs (AMD EPYC).", "Our DFT code, r²SCAN DFPT Γ-point phonons, permittivity and Born charges with their ground state (24 atoms, 36 k-points, further k-points of its own for the field's response): 44 s on 16 vCPUs (AMD EPYC).", "pydefect, finite-size charge corrections, 11 runs: 2 to 3 s each on 4 vCPUs (AMD EPYC), summing to 27 s.", "Its runs, timed or not, include those on the perfect crystal, and any on an element, but not those behind its hull of competing phases."]}}